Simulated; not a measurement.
{"formula": "K2MgSi3O8", "space_group": "P1", "property": "spin–orbit splittings at the band edges", "method": {"name": "r²SCAN with spin–orbit coupling", "program": "dft", "known_error": "In our tests on 11 semiconductors with no atom heavier than tellurium, r²SCAN's split-off energies were typically 5% under the measured ones (in Carrier and Wei, arXiv:cond-mat/0403409), while its gaps are usually too narrow, and its spin splittings have had only one test against measurement (Sakano et al., arXiv:1205.3005)."}, "notes": ["The bands, and so the gap, were made self-consistent with spin–orbit coupling, with no atom moved.", "Coordinates of k are in the reciprocal axes of the conventional cell.", "The remaining notes are on the crystal's structure and ground state.", "The gap in r²SCAN is typically 20 to 30% too narrow, by our tests."], "values": {"r²SCAN_gap_without_the_coupling_eV": 5.14, "r²SCAN_gap_with_the_coupling_eV": 5.14, "valence_top_at": "near k = (−0.33, 0.11, 0.19)", "conduction_bottom_at": "Γ", "valence_spin_splitting_meV": 2, "conduction_spin_splitting_meV": 0, "conduction_spin_splitting_coefficient_α_eV_Å": "under 0.05"}, "structure": {"cell": {"a": 5.195, "b": 6.735, "c": 6.797, "alpha": 85.01, "beta": 68.2, "gamma": 67.42}, "sites": [["K", "1a", 0, 0, 0], ["K", "1a", 0.4454, 0.6099, 0.3924], ["Mg", "1a", 0.1604, 0.1864, 0.4263], ["Si", "1a", 0.3385, 0.3974, 0.9544], ["Si", "1a", 0.6638, 0.0176, 0.6033], ["Si", "1a", 0.8059, 0.5954, 0.8052], ["O", "1a", 0.3719, 0.26, 0.1497], ["O", "1a", 0.4071, 0.9758, 0.5609], ["O", "1a", 0.4691, 0.5902, 0.9365], ["O", "1a", 0.5277, 0.2569, 0.7293], ["O", "1a", 0.7636, 0.848, 0.7797], ["O", "1a", 0.9461, 0.0145, 0.399], ["O", "1a", 0.9731, 0.4627, 0.5843], ["O", "1a", 0.9856, 0.5149, 0.973]], "relaxed_in": "r²SCAN", "starting_structure": "a guess, made by putting other elements into another crystal's structure, and relaxing or resizing it with learned potentials"}, "ground_state": {"method": "r²SCAN", "program": "dft", "energy_above_hull_meV_per_atom": 0, "magnetic_order": "none"}, "notes_on_the_results": {"notes": ["Without the coupling, neither edge is a threefold level that lies clear of the other bands, so no split-off energy is given.", "Spins at the valence edge: the band's two branches lie 1.5 meV apart. The edge is a valley away from the k-points at which time reversal makes them meet, so it has no linear coefficient.", "Spins at the conduction edge: the band's two branches lie within 1 meV of each other. Near Γ they have no splitting that is linear in k, or one with a coefficient under 0.05 eV Å."]}, "run_times": {"this_property": ["r²SCAN+SOC single point with band energies (14 atoms, 60 k-points, with a search for the band edges over many further k-points): 44 s on 16 vCPUs (Intel Xeon)."]}}